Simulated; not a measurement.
{"formula": "BiP2O6", "space_group": "Cmcm", "property": "band gap", "method": {"name": "HSE06, without phonons or spin–orbit coupling, but for the values that name the coupling", "program": "dft", "known_error": "In our tests HSE06 closed several narrow gaps, of up to 0.3 eV, and an optical one of 0.75 eV. A zero can also be false where the real crystal has a lower symmetry."}, "notes": ["The calculation keeps the crystal's symmetry, so it could miss a gap that needs orbitals or charges to order, or atoms to pair."], "caution": "The crystal's structure or ground state is in some doubt; see the notes after the results.", "structure": {"cell": {"a": 11.295, "b": 9.226, "c": 5.028}, "sites": [["Bi", "4c", 0, 0.0946, 0.25], ["P", "8g", 0.201, 0.4147, 0.25], ["O", "8e", 0.354, 0, 0], ["O", "8g", 0.1478, 0.2669, 0.25], ["O", "8g", 0.1677, 0.9247, 0.25]], "relaxed_in": "r²SCAN", "starting_structure": "a calculated one from the Alexandria database"}, "values": {"band_gap_eV": 0.0, "band_gap_with_spin_orbit_eV": 0.0}, "ground_state": {"method": "r²SCAN", "program": "dft", "energy_above_hull_meV_per_atom": 106, "band_gap_eV": 0.0, "band_gap_with_spin_orbit_eV": 0.0, "magnetic_order": "none"}, "notes_on_the_results": {"notes": ["The valence and conduction bands overlap, by at least 0.10 eV.", "When HSE06 is made self-consistent with spin–orbit coupling, any gap is still under 0.05 eV.", "The remaining notes are on the crystal's structure and ground state.", "The ground state's bands, in r²SCAN, touch or overlap only slightly, and that functional can close a real gap."]}, "run_times": {"this_property": ["HSE06 single point with band energies (18 atoms, 54 k-points, bands at 6 k-points): 21 s on 16 vCPUs (AMD EPYC).", "HSE06+SOC single point with band energies (18 atoms, 54 k-points, bands at 2 k-points): 2.0 min on 32 vCPUs (AMD EPYC).", "Together these used 71 vCPU-minutes."]}}